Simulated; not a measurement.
{"material": "I4/mmm TiGa₃(001) on I4₁md TaP(001)", "family": "joints between two conductors", "design": {"substrate": "TaP", "film": "TiGa3", "fit": 1}, "method": "One abrupt interface between two stoichiometric slabs in vacuum, at 0 K, with the film strained to the substrate. Indices are on the axes of each space group's standard setting. Each crystal was relaxed beforehand in r²SCAN+rVV10 in VASP. The learned potential PET-MAD ranked its faces and endings, and with D3 chose the arrangement, and but for magnetic metals and some other magnets set the film's thinning and inner displacements and each slab's far face, which DFT holds as they are. On earlier builds of our DFT code (PAW, 480 eV, dipole correction), r²SCAN+rVV10 first relaxed up to 6 Å on each side of the interface, and the same atoms of each slab alone, for up to three pairs of endings. The reported pair is the one that then had the highest work of separation less the cost of its two cuts, which is the potential's less what the bare slabs gain in DFT. The (001) of TaP is cut with its metal outermost. Wherever its bare slab's outer plane isn't yet wholly of P, the method starts that slab again with its outer bilayer slid and turned over, so that each Ta lies over an atom of P in the next bilayer, and each P over one of Ta. The film is then joined to the substrate again. PET-MAD, with D3, tries 48 placings of the two relaxed slabs as rigid bodies, and r²SCAN+rVV10 relaxes the best. That cell ends 0.12 J/m² below the first, so it's reported, and its positions from the learned potential are that placing's. In the reported joined cell, TaP's outer plane is wholly of P. The other bare slab is the search's own, and may not be its lowest.", "check_against_measurements": {"summary": "The works were compared with published values for 30 pairs. The 6 pairs of solid elements, whose values rest on estimated surface energies, were 0.27 J/m² off (root mean square), but the 24 of a metal on a carbide, nitride or boride, mostly measured as liquid drops and then raised by 28% (the median by which the solid metals' calculated surface energies exceed their liquids' measured surface tensions), were 1.3 J/m² too high on average, and their differences hardly beat predicting none (1.15 against 1.26 J/m²). The work functions of 41 faces, nearly all of elements, were 0.31 eV off, and 0.11 eV too low on average. Works between other compounds, and the distance, are unchecked. About a fifth of the library was added after this comparison: most of its magnets, ordered alloys and semimetals, every crystal of over 24 atoms, and those with Pr, Nd or a noble gas.", "properties": {"work of separation": {"bar": "missed, with an error in a change of 1.18 J/m², against a bar of 0.45 and 1.44 for predicting no change", "least_change_taken_as_resolved": "1.45 J/m²"}, "contact potential": {"bar": "missed, with an error in a change of 0.41 eV, against a bar of 0.30 and 0.82 for predicting no change", "least_change_taken_as_resolved": "0.45 eV"}}}, "warnings": ["Nothing tests how far the two crystals would react in time, or whether this interface could be grown. Other faces, endings or oxygen contents can give very different values."], "caution": "Some of these results are doubtful; see the notes after them.", "substrate": {"formula": "TaP", "space_group": "I4_1md", "lattice_lengths_A": [3.318, 3.318, 11.35], "face": "(001)", "cells_in_the_ending": 1, "outer_planes_before_relaxing": "Ta, P at 0.9 Å, Ta at 2.8 Å", "on_the_relaxed_bare_face": "each element's outermost atom lies at a depth of 0.0 Å for P and 0.9 Å for Ta", "bare_work_function_eV": 4.43}, "film": {"formula": "TiGa3", "space_group": "I4/mmm", "lattice_lengths_A": [3.751, 3.751, 8.709], "face": "(001)", "cells_in_the_ending": 1, "outer_planes_before_relaxing": "TiGa, Ga₂ at 2.2 Å", "on_the_relaxed_bare_face": "each element's outermost atom lies at a depth of 0.0 Å for Ga and 0.4 Å for Ti", "note": "The lattice lengths are the unstrained crystal's, and the bare levels the strained film's.", "bare_work_function_eV": 4.39}, "fit": "4 cells of TiGa₃(001) on 5 of TaP(001), with [010] along [2-10], in 55.0 Å² and 98 atoms; the film is strained by −1.1% and −1.1% in the plane and +0.8% along its normal", "values": {"work_of_separation_J_per_m2": 2.63, "shortest_distance_across_A": null, "contact_potential_eV": -0.04}, "standard_errors": {}, "definitions": {"work_of_separation_J_per_m2": "The energy to part the interface into two relaxed slabs, with the film still strained.", "shortest_distance_across_A": "The shortest distance between an atom of the substrate and one of the film.", "contact_potential_eV": "The film's work function less the substrate's, on the bare faces that join."}, "search": ["the learned potential PET-MAD, with D3's dispersion, relaxed 32 placings of 2 pairs of endings, and has a work of separation of 4.42 J/m² for the first joined cell, against its own bare slabs", "TaP ends, before relaxing and in one cell of its face, in Ta, P at 0.9 Å, Ta at 2.8 Å", "TiGa₃ ends, before relaxing and in one cell of its face, in TiGa, Ga₂ at 2.2 Å"], "other_endings": ["ranked 0.18 J/m² behind, before the first pair was started again, was the pair with TiGa₃ ending in Ga₂, TiGa at 2.2 Å", "only the first pair of endings was started again, so the others' values aren't given"], "bonding": null, "structure": {"cell_A": [[3.318, 6.635, 0.0], [-6.635, 3.318, 0.0], [0.0, 0.0, 40.32]], "symbols": "P Ta P Ta P Ta P Ta P Ta P Ta P Ta P Ta P Ta P Ta P Ta P Ta P Ta P Ta P Ta P Ta P Ta P Ta P Ta P Ta P Ta P Ta P Ta P Ta P Ta Ga Ga Ti Ga Ga Ga Ti Ga Ga Ga Ti Ga Ga Ga Ti Ga Ga Ga Ti Ga Ga Ga Ti Ga Ga Ga Ti Ga Ga Ga Ti Ga Ga Ga Ti Ga Ga Ga Ti Ga Ga Ga Ti Ga Ga Ga Ti Ga", "substrate_atoms": 50, "positions_from_the_learned_potential_A": [[-1.66, 4.96, 7.43], [-3.31, 3.3, 8.35], [-3.32, 4.97, 10.29], [-1.66, 3.31, 11.25], [-3.32, 3.32, 13.13], [-1.66, 4.98, 14.07], [-1.66, 3.32, 15.94], [-3.32, 4.98, 16.81], [-3.32, 8.29, 19.55], [-4.98, 3.32, 18.66], [-1.66, 8.28, 7.43], [-3.31, 6.62, 8.35], [-3.32, 8.28, 10.29], [-1.66, 6.63, 11.25], [-3.32, 6.64, 13.13], [-1.66, 8.29, 14.07], [-1.66, 6.64, 15.94], [-3.32, 8.29, 16.81], [-3.32, 4.98, 19.55], [1.66, 6.63, 18.66], [-4.97, 4.96, 7.43], [-3.31, 9.94, 8.35], [0.0, 1.65, 10.29], [-4.98, 3.31, 11.25], [0.0, 0.0, 13.13], [-4.98, 4.98, 14.07], [-4.98, 3.32, 15.94], [0.0, 1.66, 16.81], [0.0, 8.29, 19.55], [-1.66, 3.32, 18.66], [1.66, 4.96, 7.43], [0.01, 3.3, 8.35], [0.0, 4.97, 10.29], [-4.98, 6.63, 11.25], [0.0, 3.32, 13.13], [1.66, 4.98, 14.07], [-4.98, 6.64, 15.94], [0.0, 4.98, 16.81], [0.0, 1.66, 19.55], [-1.66, 6.63, 18.66], [-1.66, 1.65, 7.43], [0.01, 6.62, 8.35], [0.0, 8.28, 10.29], [1.66, 6.63, 11.25], [0.0, 6.64, 13.13], [-1.66, 1.66, 14.07], [1.66, 6.64, 15.94], [-3.32, 1.66, 16.81], [0.0, 4.98, 19.55], [-4.98, 6.63, 18.66], [0.01, 8.17, 32.89], [0.84, 5.68, 32.89], [1.67, 7.33, 30.62], [-0.81, 6.51, 30.75], [0.85, 5.68, 28.51], [0.02, 8.17, 28.51], [-0.81, 6.51, 26.32], [1.67, 7.34, 26.25], [0.02, 8.17, 24.06], [0.85, 5.68, 24.06], [-3.3, 5.68, 21.99], [-0.81, 6.51, 21.59], [-1.65, 4.85, 32.89], [-0.81, 2.36, 32.89], [0.01, 4.02, 30.62], [-2.47, 3.19, 30.75], [-0.81, 2.36, 28.51], [-1.64, 4.85, 28.51], [-2.47, 3.19, 26.32], [0.02, 4.02, 26.25], [-1.64, 4.85, 24.06], [-0.81, 2.36, 24.06], [-1.64, 9.0, 21.99], [-2.47, 3.19, 21.59], [-3.31, 9.83, 32.89], [-2.47, 7.34, 32.89], [-1.65, 8.99, 30.62], [-4.13, 8.16, 30.75], [-2.47, 7.34, 28.51], [-3.3, 9.83, 28.51], [-4.13, 8.17, 26.32], [-1.64, 9.0, 26.25], [-3.3, 9.83, 24.06], [-2.47, 7.34, 24.06], [0.02, 4.02, 21.99], [-4.13, 8.17, 21.59], [-4.96, 6.51, 32.89], [-4.13, 4.02, 32.89], [-3.3, 5.68, 30.62], [-5.79, 4.85, 30.75], [-4.13, 4.02, 28.51], [-4.96, 6.51, 28.51], [-5.79, 4.85, 26.32], [-3.3, 5.68, 26.25], [-4.96, 6.51, 24.06], [-4.13, 4.02, 24.06], [1.68, 7.34, 21.99], [-5.79, 4.85, 21.59]], "relaxed_positions_A": [[-1.66, 4.96, 7.43], [-3.31, 3.3, 8.35], [-3.32, 4.97, 10.29], [-1.66, 3.31, 11.25], [-3.32, 3.32, 13.13], [-1.66, 4.98, 14.07], [-1.66, 3.31, 15.95], [-3.31, 4.98, 16.81], [-3.28, 8.27, 19.59], [-5.0, 3.32, 18.71], [-1.66, 8.28, 7.43], [-3.31, 6.62, 8.35], [-3.32, 8.28, 10.29], [-1.66, 6.63, 11.25], [-3.32, 6.64, 13.13], [-1.66, 8.29, 14.07], [-1.65, 6.63, 15.95], [-3.31, 8.29, 16.83], [-3.28, 4.95, 19.51], [1.69, 6.61, 18.71], [-4.97, 4.96, 7.43], [-3.31, 9.94, 8.35], [0.0, 1.65, 10.29], [-4.98, 3.31, 11.25], [0.0, 0.0, 13.13], [-4.98, 4.98, 14.07], [-4.97, 3.31, 15.95], [-0.01, 1.66, 16.83], [0.0, 8.28, 19.62], [-1.66, 3.29, 18.66], [1.66, 4.96, 7.43], [0.01, 3.3, 8.35], [0.0, 4.97, 10.29], [-4.98, 6.63, 11.25], [0.0, 3.32, 13.13], [1.66, 4.98, 14.07], [-4.97, 6.63, 15.95], [0.0, 4.97, 16.81], [-0.02, 1.66, 19.58], [-1.64, 6.64, 18.66], [-1.66, 1.65, 7.43], [0.01, 6.62, 8.35], [0.0, 8.28, 10.29], [1.66, 6.63, 11.25], [0.0, 6.64, 13.13], [-1.66, 1.66, 14.07], [1.66, 6.63, 15.95], [-3.31, 1.66, 16.83], [-0.03, 4.97, 19.52], [-4.97, 6.62, 18.72], [-0.0, 8.24, 32.6], [0.83, 5.75, 32.6], [1.66, 7.4, 30.34], [-0.83, 6.57, 30.46], [0.83, 5.75, 28.23], [0.0, 8.23, 28.23], [-0.83, 6.55, 25.99], [1.65, 7.43, 26.05], [0.01, 8.23, 23.8], [0.83, 5.74, 23.95], [-3.39, 6.4, 21.46], [-0.66, 6.2, 21.62], [-1.66, 4.92, 32.6], [-0.83, 2.43, 32.6], [-0.0, 4.08, 30.34], [-2.49, 3.25, 30.46], [-0.83, 2.43, 28.23], [-1.66, 4.92, 28.23], [-2.49, 3.28, 25.99], [0.02, 4.06, 26.06], [-1.67, 4.92, 23.83], [-0.83, 2.43, 23.84], [-1.57, 8.58, 21.52], [-2.66, 3.71, 21.61], [-3.32, 9.89, 32.6], [-2.49, 7.4, 32.6], [-1.66, 9.06, 30.34], [-4.15, 8.23, 30.46], [-2.48, 7.41, 28.23], [-3.31, 9.89, 28.23], [-4.15, 8.26, 25.99], [-1.65, 9.03, 26.06], [-3.33, 9.9, 23.68], [-2.49, 7.42, 23.84], [0.08, 3.51, 21.48], [-4.63, 8.73, 21.53], [-4.98, 6.58, 32.6], [-4.15, 4.09, 32.6], [-3.32, 5.74, 30.34], [-5.8, 4.91, 30.46], [-4.14, 4.09, 28.23], [-4.97, 6.58, 28.23], [-5.8, 4.89, 25.99], [-3.33, 5.77, 26.06], [-4.97, 6.57, 23.77], [-4.16, 4.05, 23.95], [1.59, 7.97, 21.51], [-5.32, 4.5, 21.54]], "largest_force_eV_per_A": 0.063}, "notes_on_the_results": {"warnings": ["TaP has few states at its Fermi level, which its faces, strain or doping can therefore move, and it's calculated without spin–orbit coupling.", "The joined cell has rearranged, moving an atom of Ta in TaP by 2.0 Å, and another search could end elsewhere.", "Alone, the slab of TaP has rearranged, moving an atom of Ta by 2.0 Å, much as in the joined cell. Its bare levels are that slab's, and the work is measured against it.", "The new slab is one more start, and not a search of the face's reconstructions, and the second joined cell is one more placing. A lower joined cell would have a higher work, and could have another line-up and dipole. The comparison with measurements had each search's own bare slabs and joined cell, so it doesn't test a work that is found this way.", "The pairs of endings were ranked before this one was started again, and another could come first if it were too. The standard errors don't allow for that, or for a tie between endings.", "The two joined cells are within 0.15 J/m² of each other, so either may form."], "why_null": "Values of shortest_distance_across_A and bonding that aren't known to be sound are left out."}, "run_times": ["structure search with the learned potential PET-MAD and D3 (98 atoms): 119 s on 16 vCPUs (AMD EPYC).", "r²SCAN+rVV10 relaxation of a slab in our DFT code, 5 runs (48 to 98 atoms): 42 to 119 s each on 16 vCPUs (AMD EPYC, Intel Xeon).", "r²SCAN+rVV10 single point of a slab in our DFT code, 2 runs (98 atoms): 179 to 331 s each on 60 vCPUs (Intel Xeon).", "r²SCAN+rVV10 single point of a slab in our DFT code, 3 runs (48 to 50 atoms): 108 to 126 s each on 16 vCPUs (Intel Xeon).", "r²SCAN+rVV10 single point of a slab in our DFT code, 2 runs (98 atoms): 159 to 230 s each on 32 vCPUs (AMD EPYC, Intel Xeon).", "r²SCAN+rVV10 single point of a slab in our DFT code, 3 runs (48 to 50 atoms): 96 to 115 s each on 16 vCPUs (Intel Xeon).", "r²SCAN+rVV10 relaxation of a slab in our DFT code, 2 runs (50 to 98 atoms): 68 to 423 s each on 8 vCPUs (AMD EPYC, Intel Xeon).", "search of a film's placings with the learned potential PET-MAD and D3 (98 atoms): 37 s on 16 vCPUs (Intel Xeon)."]}